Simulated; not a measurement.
{"formula": "Mn3AlC", "space_group": "Pm-3m", "property": "surface energy and work function", "of": {"face": "(1 1 0)", "terminations": ["2 Mn, with MnAlC at 1.41 Å beneath it as cut", "MnAlC, with 2 Mn at 1.41 Å beneath it as cut"]}, "method": {"name": "r²SCAN on a slab", "program": "dft", "known_error": "In our r²SCAN tests on four faces of Fe and Ni, work functions were 0.25 to 1.0 eV too low, and Fe's mean surface energy matched measurement; other magnets' are untested."}, "notes": ["The slab was started in the crystal's magnetic order, and no other was tried at the face.", "The surface stress is rough: in our test on one face of a metal, it went from 0.8 to 1.9 N/m with the mesh and the thickness.", "The moments are sizes, for each element's outermost atoms, however deep those lie. Each is within a sphere whose radius is about 0.4 of its atom's shortest bond, so a change in that bond at the face changes the value by that alone.", "The cut breaks 27.3 Mn–Al (2.76 to 2.82 Å), 27.3 Mn–Mn (2.78 to 2.82 Å) and 9.1 Mn–C (2.00 Å) bonds per nm², for the two new faces together.", "The slab's two sides differ, so its energy and stress are their means, and any pair of numbers is in the order of the terminations.", "The slab is bare and stoichiometric. A learned potential (PET-OMat) chose its cut and starting positions, from which r²SCAN relaxed it, with its middle held. A reconstruction may have been missed, and no other thickness was tried.", "The remaining notes are on the crystal's structure and ground state.", "A non-collinear magnetic order, of which none was calculated, may be lower.", "r²SCAN can give a metal moments that are too large, or that the real one lacks, and can choose the wrong order."], "caution": "The crystal's structure or ground state is in some doubt; see the notes after the results.", "structure": {"cell": {"a": 3.958}, "sites": [["Mn", "3c", 0, 0.5, 0.5], ["Al", "1a", 0, 0, 0], ["C", "1b", 0.5, 0.5, 0.5]], "relaxed_in": "r²SCAN", "starting_structure": "a calculated one from the Materials Project", "slab": {"atoms": 40, "thickness_A": 11.3, "surface_cell": {"a": 5.65, "b": 7.77, "gamma": 90.0}}}, "values": {"mean_surface_energy_J_per_m2": 2.12, "work_function_eV": [3.77, 4.39], "mean_tensile_surface_stress_averaged_over_directions_N_per_m": 1.6, "outer_atoms_move_out_from_slab_middle_A": [{"Mn": -0.01}, {"Mn": -0.01, "Al": -0.2, "C": 0.03}], "moment_within_spheres_of_topmost_atoms_μB": [{"Mn": 3.5}, {"Mn": 2.77}], "their_moment_within_spheres_in_the_crystal_μB": [{"Mn": 2.96}, {"Mn": 2.57}]}, "ground_state": {"method": "r²SCAN", "program": "dft", "energy_above_hull_meV_per_atom": 0, "magnetic_order": "antiferromagnetic"}, "notes_on_the_results": {"notes": ["Another cut of this face gives 2.08 J/m².", "The remaining notes are on the crystal's structure and ground state.", "In its magnetic order, a distortion strains the crystal by up to 1.8% and shifts atoms by up to 0.03 Å, which is averaged out in the structure that is given."]}, "run_times": {"this_property": ["The learned potential PET-OMat, first guess at the structure, which DFT may not use (10 atoms): 8 s on 4 vCPUs (Intel Xeon).", "The learned potential PET-OMat, screening and relaxations of candidate slabs, 3 runs (at most 96 atoms): from 39 s (1 face) to 2.5 min (7 faces) on 16 vCPUs (AMD EPYC), summing to 3.9 min.", "r²SCAN relaxation in a fixed cell, 6 runs (spin-polarised, cell with vacuum): from 37 s (20 atoms, 100 k-points, 5 steps) to 2.2 min (50 atoms, 28 k-points, 6 steps) on 16 vCPUs (AMD EPYC), summing to 8.4 min.", "r²SCAN single point, 9 runs (spin-polarised): from 13 s (10 atoms, 1,764 k-points) to 2.5 min (50 atoms, 60 k-points, cell with vacuum) on 16 vCPUs (AMD EPYC), summing to 10 min.", "Together these used 6.0 vCPU-hours.", "These runs were for 6 cuts of its faces together."]}}